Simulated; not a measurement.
{"compound": "Ti(NO3)4", "formula": "N4O12Ti", "g_per_mol": 295.9, "ligands_with_charges_guessed_from_their_bond_lengths": {"NO3": "O=[N+]([O-])[O-], bound by 2 O"}, "crystal": "The start is a measured structure (Garner and Wallwork, 1966, Journal of the Chemical Society A: Inorganic, Physical, Theoretical (1966-1971) 1966 1496; COD 1537326). As it's used here, it's in P2_1/c and is made of molecules, with 4 N4O12Ti in a primitive cell.", "method": "Plane-wave PAW DFT in VASP 6.6.1, at 520 eV, without spin–orbit coupling. rev-vdW-DF2 relaxed the crystal, with its cell and in its starting symmetry unless a mode at Γ proved clearly unstable, and the free molecule. r²SCAN-D4, r²SCAN+rVV10 and, in all but the dearest crystals, PBE0-D4 are single points on those structures. The compound is taken to stay this crystal and to evaporate whole: melting, other crystal forms, the loss of a ligand and decomposition weren't calculated, so a value doesn't show that it can be sublimed. Each molecule is in a cube that keeps it over 9 Å from its images, with a dipole correction. The crystal's k-mesh is 2×2×2 for its energies, in a primitive cell of 7.8×8.7×13.5 Å. PBE0's exact exchange is cut off at 7 Å in both phases. No larger or smaller molecule was tried in the vapour. Every method shares rev-vdW-DF2's harmonic vibrations. The crystal has no thermal expansion or disorder, which overstates the entropy of sublimation and the pressure. The gas is ideal, with one conformer and any mirror image. Above its melting point the real pressure is the liquid's, which is lower. The vibrations come from finite differences, of 0.015 Å in the gas and 0.015 Å in the crystal, in a cell of 204 atoms at one k-point, with Phonopy and no dipole–dipole correction. Imaginary modes count as real, and none as under 8 cm⁻¹.", "known_errors": ["In a check against measurements, rev-vdW-DF2 met our marks for enthalpies and temperatures, but missed our mark for changes between like compounds. They're mostly halides, carbonyls, cyclopentadienyls and β-diketonates, with no amide or alkoxide. Some vibrations, single points and gases' shapes were redone after its first scores.", "On 69 measured crystals the enthalpy's mean error was 13% in rev-vdW-DF2, 13% in r²SCAN-D4, 19% in r²SCAN+rVV10 and 11% in PBE0-D4, with biases of +8%, +3%, +17% and +3%. Part of that is the measurements', as two of one compound differ by 13% on average, in the 39 that have several. In rev-vdW-DF2 the change between 92 like pairs was off by 14 kJ/mol (81% of its mean size), with the right sign in 40 of the 53 changes of 10 kJ/mol or more.", "On 29, the kelvins at which a measured pressure is reached were off by 8%, 12%, 8% and 12%, in that order of methods, and the pressures by a mean 1.0, 1.6, 1.0 and 1.7 powers of ten. For the 16 metal-organics, hypothetical packings included, log10 of the calculated pressure over the measured one averaged +1.2, +1.9, +0.1 and +2.4, and 9 M(acac)3's entropies of sublimation were 12 to 20% too high, which r²SCAN+rVV10's high enthalpies offset.", "Hypothetical packings were off by 24% in 25 enthalpies and 15% in 6 temperatures, in rev-vdW-DF2. The worst temperature, ZrBr4's, was off by -44%.", "A second DFT program, our DFT code, repeated 44 early crystals' static energies on the same structures. It differed by a mean 1.5% in r²SCAN+rVV10, but was always lower in rev-vdW-DF2: by 4 to 7% for compounds with carbon, and by up to 18% for halides.", "In small crystals, 680 eV (six tested) or finer grids (five) moved the static energies by 0.6% at most. Another 3 Å on the least vacuum and the mesh's least repeat (eleven) moved them by up to 0.3%, or 2% in SbI3. A larger cell for the vibrations moved six crystals' entropies by up to 1.6%, and their lowest optical modes by up to 7%, but in 39 whose first cell had forces of over 0.04 eV/Å it moved the entropy by up to 6%, and in 17 of those a low mode by 10 to 58%. ", "For a random 30 early molecules of over 35 atoms, a longer search of the gas's shapes, from another seed, gained at most 0.6 kJ/mol (0.3% of the static energy). "], "spin": {"net_unpaired_electrons": "0", "about": "No other spin of the crystal's own molecule was calculated."}, "sublimation": [{"change": "Ti(NO3)4, crystal → Ti(NO3)4, gas", "static_energy_kJ_per_mol": {"rev-vdW-DF2": 75.5, "r²SCAN-D4": 76.2, "r²SCAN+rVV10": 93.4, "PBE0-D4": 67.9, "range": "25.5 kJ/mol, 33% of their mean size"}, "enthalpy_at_298_K_kJ_per_mol": {"rev-vdW-DF2": 70.3, "r²SCAN-D4": 70.9, "r²SCAN+rVV10": 88.2, "PBE0-D4": 62.6, "range": "25.6 kJ/mol, 35% of their mean size"}, "entropy_at_298_K_and_1_bar_J_per_mol_K": 202, "zero_point_change_kJ_per_mol": -3.4}], "vapour_pressure_over_the_crystal": {"°C": [-50, 0, 25, 50], "log10_Pa": {"r²SCAN-D4": [-1.1, 2.0, 3.1, 4.1], "r²SCAN+rVV10": [-5.1, -1.3, 0.1, 1.3], "PBE0-D4": [3.6, 4.6, 5.5]}, "K_at_which_it_is_133_Pa_(1_Torr)": {"rev-vdW-DF2": 273, "r²SCAN-D4": 276, "r²SCAN+rVV10": 343, "PBE0-D4": 243, "range": "100 K, 35% of their mean size"}}, "parts_of_the_first_static_energy_kJ_per_mol": {"parting_the_rigid_molecules_in_rev-vdW-DF2": 78.1, "their_relaxing_in_the_gas_in_rev-vdW-DF2": -2.6, "the_D4_term_of_r²SCAN-D4": 43.2, "the_D4_term_of_PBE0-D4": 74.2}, "in_rev-vdW-DF2": {"mean_bonds_Å": {"measured": {"Ti–O": 2.068}, "relaxed_crystal": {"Ti–O": 2.09}, "gas": {"Ti–O": 2.087}}, "crystal": {"density_g_per_cm3": 2.216, "short_contacts_between_molecules_Å": {"O···N": 2.88, "O···O": 2.91, "N···N": 3.74, "Ti···O": 4.03}, "lowest_optical_modes_at_Γ_cm-1": "23 36 38 40 42 43 44 48 50 50 52 55", "space_group": "P2_1/c", "hall_symbol": "-P 2ybc", "cell_Å_and_degrees": [7.768, 13.53, 10.26, 90.0, 124.661, 90.0], "fractional_sites": "Ti 0.6762 0.1710 0.4577; O 0.2139 0.2802 0.4283; O 0.4063 0.9940 0.1186; O 0.1390 0.0176 0.7496; O 0.0189 0.3925 0.5726; O 0.4121 0.2609 0.3370; O 0.4902 0.1807 0.5461; O 0.5787 0.1341 0.2265; O 0.5171 0.0387 0.3636; O 0.8309 0.0838 0.6645; O 0.9598 0.1067 0.5280; O 0.8009 0.2828 0.3919; O 0.8499 0.2817 0.6209; N 0.3612 0.2429 0.4374; N 0.4937 0.0512 0.2273; N 0.9871 0.0655 0.6551; N 0.8979 0.3246 0.5301"}, "gas": {"Ti(NO3)4": {"search": "The learned potential OrbMol-v2 relaxed 8 shaken starts, with any groups turned, and no other isomer tried. DFT relaxed the shape that it has in the crystal's start, and the potential's lowest. They ended within 0.3 kJ/mol.", "ligand_atoms_at_bonding_distance": "Ti has 8 O", "dipole_D": 0.0, "symmetry_within_0.3_Å": {"symmetry_number": 4}, "lowest_modes_cm-1": "56 59 59 91 116 128 128 135 143 162 214 214", "structure_Å": "Ti 0.000 0.000 0.000; O -1.489 2.317 -2.518; O 2.635 -1.479 -2.191; O -0.983 -3.135 1.771; O -0.163 2.296 2.938; O 0.170 1.706 -1.163; O -1.616 0.499 -1.249; O 2.037 -0.190 -0.482; O 0.502 -1.213 -1.602; O -1.430 -1.506 0.328; O 0.468 -1.495 1.355; O 1.009 1.197 1.403; O -1.140 1.003 1.409; N -1.023 1.562 -1.708; N 1.798 -0.995 -1.476; N -0.681 -2.125 1.193; N -0.094 1.558 1.992"}}}, "run_times": ["r²SCAN single point on a molecule, to choose its spin, in VASP (17 atoms): 63 s on 16 vCPUs (AMD EPYC).", "rev-vdW-DF2 relaxation of a crystal and its cell in VASP (68 atoms): 2,190 s on 16 vCPUs (AMD EPYC).", "rev-vdW-DF2 force constants of a crystal by finite differences in VASP, 7 runs (204 atoms): 2,255 to 3,218 s each on 32 vCPUs (AMD EPYC).", "phonons and free energies from the force constants, in Phonopy (68 atoms): 3 s on 4 vCPUs (Intel Xeon).", "single points on a crystal, up to r²SCAN+rVV10, in VASP (68 atoms): 391 s on 16 vCPUs (Intel Xeon).", "single points on a crystal, up to PBE0, in VASP (68 atoms): 7,660 s on 16 vCPUs (AMD EPYC).", "rev-vdW-DF2 single point on a molecule in its crystal's shape, in VASP (17 atoms): 114 s on 16 vCPUs (AMD EPYC).", "a search of a molecule's shapes, with the learned potential OrbMol-v2 (17 atoms): 23 s on 8 vCPUs (AMD EPYC).", "rev-vdW-DF2 relaxation of a molecule in VASP, 2 runs (17 atoms): 686 to 924 s each on 16 vCPUs (AMD EPYC).", "rev-vdW-DF2 force constants of a molecule by finite differences in VASP (17 atoms): 864 s on 16 vCPUs (AMD EPYC).", "single points on a molecule, up to r²SCAN+rVV10, in VASP (17 atoms): 370 s on 16 vCPUs (AMD EPYC).", "single points on a molecule, up to PBE0, in VASP (17 atoms): 146 s on 16 vCPUs (AMD EPYC)."]}